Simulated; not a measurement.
{"series": "Core levels after adsorption of EtI on metals with adsorbed O", "what_changes": "the metal, with its usual cover of O", "about": "These values are gathered from the members' own records, and the series may have further members that aren't given here. A pair of members is compared in the methods that have both. The methods disagree on it if two put it in opposite orders, each by more than any stated margin, and it's otherwise too close to tell if one is within that margin. Signs are counted likewise. A percentage is null where the mean size is within the margin. Agreement between methods doesn't show that they're right.", "quantities": [{"quantity": "I 3d5/2 binding energy from the Fermi level, in eV", "methods_and_checks": ["Plane-wave PAW DFT in VASP 6.6.1, as the difference of total energies with and without a core hole, corrected on a surface for the hole's periodic images. Each functional takes the same structure, which r²SCAN+rVV10 in our DFT code relaxed, mostly from a learned potential's proposal. Each element's binding energies are tied to one measured line, so the functionals' agreement on their size shows little, and it's their changes between members that test them. The runs have a frozen core, and on our test molecules r²SCAN's 2p shifts of Al, Si, P and S were on average 6 to 7% larger than all-electron PySCF's, by up to 0.6 eV, and some metals' were off by as large a share or more. A small shift whose initial- and final-state parts nearly cancel can be off by a larger one. A member with unlike atoms of an element gives the sort that its note names. Unless the quantity names an element, that atom can be of another element from one member to the next, as the one that binds comes first. Outside metals each face has its own zero, its vacuum level, so a change of binding energy between faces includes that of their potentials, and spectra wouldn't show it as it stands. Members can differ in their site and coverage, and their own records have the known errors."], "members": [{"member": "Mo(110), with half a layer of O in threefold hollows (2×1)", "note": "3d5/2 of I in EtI, bonded to C, and to 2 Mo of the surface; its sort is unchecked against measurements", "r²SCAN": 620.54, "RPBE": 620.54, "PBEsol": 620.51}, {"member": "Ru(0001), with a quarter layer of O in hcp hollows (2×2)", "note": "3d5/2 of I in EtI, bonded to C, and to Ru of the surface; its sort is unchecked against measurements", "r²SCAN": 620.27, "RPBE": 620.29, "PBEsol": 620.24}], "agreement": {"margin": 0.1, "all methods": {"on_each_member's_sign": {"agree": 2, "disagree": 0}, "on_each_pair's_order": {"agree": 1, "disagree": 0}}, "RPBE against r²SCAN": {"on_each_member's_sign": {"agree": 2, "disagree": 0}, "on_each_pair's_order": {"agree": 1, "disagree": 0}, "mean_difference": 0.01, "mean_absolute_difference_as_percent_of_the_mean_size": 0.0, "mean_absolute_difference_in_changes_between_members_as_percent_of_their_mean_size": 7.4}, "PBEsol against r²SCAN": {"on_each_member's_sign": {"agree": 2, "disagree": 0}, "on_each_pair's_order": {"agree": 1, "disagree": 0}, "mean_difference": -0.03, "mean_absolute_difference_as_percent_of_the_mean_size": 0.0, "mean_absolute_difference_in_changes_between_members_as_percent_of_their_mean_size": 0.0}}}, {"quantity": "shift from free EtI's I bonded to C, in eV", "methods_and_checks": ["Plane-wave PAW DFT in VASP 6.6.1, as the difference of total energies with and without a core hole, corrected on a surface for the hole's periodic images. Each functional takes the same structure, which r²SCAN+rVV10 in our DFT code relaxed, mostly from a learned potential's proposal. Each element's binding energies are tied to one measured line, so the functionals' agreement on their size shows little, and it's their changes between members that test them. The runs have a frozen core, and on our test molecules r²SCAN's 2p shifts of Al, Si, P and S were on average 6 to 7% larger than all-electron PySCF's, by up to 0.6 eV, and some metals' were off by as large a share or more. A small shift whose initial- and final-state parts nearly cancel can be off by a larger one. A member with unlike atoms of an element gives the sort that its note names. Unless the quantity names an element, that atom can be of another element from one member to the next, as the one that binds comes first. Outside metals each face has its own zero, its vacuum level, so a change of binding energy between faces includes that of their potentials, and spectra wouldn't show it as it stands. Members can differ in their site and coverage, and their own records have the known errors."], "members": [{"member": "Mo(110), with half a layer of O in threefold hollows (2×1)", "note": "3d5/2 of I in EtI, bonded to C, and to 2 Mo of the surface; counted from free EtI's I bonded to C; its sort is unchecked against measurements", "r²SCAN": -0.69, "RPBE": -0.91, "PBEsol": -0.73}, {"member": "Ru(0001), with a quarter layer of O in hcp hollows (2×2)", "note": "3d5/2 of I in EtI, bonded to C, and to Ru of the surface; counted from free EtI's I bonded to C; its sort is unchecked against measurements", "r²SCAN": -0.85, "RPBE": -1.04, "PBEsol": -0.85}], "agreement": {"margin": 0.1, "all methods": {"on_each_member's_sign": {"agree": 2, "disagree": 0}, "on_each_pair's_order": {"agree": 1, "disagree": 0}}, "RPBE against r²SCAN": {"on_each_member's_sign": {"agree": 2, "disagree": 0}, "on_each_pair's_order": {"agree": 1, "disagree": 0}, "mean_difference": -0.205, "mean_absolute_difference_as_percent_of_the_mean_size": 26.6, "mean_absolute_difference_in_changes_between_members_as_percent_of_their_mean_size": 18.8}, "PBEsol against r²SCAN": {"on_each_member's_sign": {"agree": 2, "disagree": 0}, "on_each_pair's_order": {"agree": 1, "disagree": 0}, "mean_difference": -0.02, "mean_absolute_difference_as_percent_of_the_mean_size": 2.6, "mean_absolute_difference_in_changes_between_members_as_percent_of_their_mean_size": 25.0}}}, {"quantity": "C 1s binding energy from the Fermi level, in eV", "methods_and_checks": ["Plane-wave PAW DFT in VASP 6.6.1, as the difference of total energies with and without a core hole, corrected on a surface for the hole's periodic images. Each functional takes the same structure, which r²SCAN+rVV10 in our DFT code relaxed, mostly from a learned potential's proposal. Each element's binding energies are tied to one measured line, so the functionals' agreement on their size shows little, and it's their changes between members that test them. The runs have a frozen core, and on our test molecules r²SCAN's 2p shifts of Al, Si, P and S were on average 6 to 7% larger than all-electron PySCF's, by up to 0.6 eV, and some metals' were off by as large a share or more. A small shift whose initial- and final-state parts nearly cancel can be off by a larger one. A member with unlike atoms of an element gives the sort that its note names. Unless the quantity names an element, that atom can be of another element from one member to the next, as the one that binds comes first. Outside metals each face has its own zero, its vacuum level, so a change of binding energy between faces includes that of their potentials, and spectra wouldn't show it as it stands. Members can differ in their site and coverage, and their own records have the known errors."], "members": [{"member": "Mo(110), with half a layer of O in threefold hollows (2×1)", "note": "1s of C in EtI, bonded to 2 H, C and I; its sort is unchecked against measurements", "r²SCAN": 284.63, "RPBE": 284.59, "PBEsol": 284.65}, {"member": "Ru(0001), with a quarter layer of O in hcp hollows (2×2)", "note": "1s of C in EtI, bonded to 2 H, C and I; its sort is unchecked against measurements", "r²SCAN": 284.49, "RPBE": 284.46, "PBEsol": 284.5}], "agreement": {"margin": 0.1, "all methods": {"on_each_member's_sign": {"agree": 2, "disagree": 0}, "on_each_pair's_order": {"agree": 1, "disagree": 0}}, "RPBE against r²SCAN": {"on_each_member's_sign": {"agree": 2, "disagree": 0}, "on_each_pair's_order": {"agree": 1, "disagree": 0}, "mean_difference": -0.035, "mean_absolute_difference_as_percent_of_the_mean_size": 0.0, "mean_absolute_difference_in_changes_between_members_as_percent_of_their_mean_size": 7.1}, "PBEsol against r²SCAN": {"on_each_member's_sign": {"agree": 2, "disagree": 0}, "on_each_pair's_order": {"agree": 1, "disagree": 0}, "mean_difference": 0.015, "mean_absolute_difference_as_percent_of_the_mean_size": 0.0, "mean_absolute_difference_in_changes_between_members_as_percent_of_their_mean_size": 7.1}}}, {"quantity": "shift from free EtI's C bonded to 2 H, C and I, in eV", "methods_and_checks": ["Plane-wave PAW DFT in VASP 6.6.1, as the difference of total energies with and without a core hole, corrected on a surface for the hole's periodic images. Each functional takes the same structure, which r²SCAN+rVV10 in our DFT code relaxed, mostly from a learned potential's proposal. Each element's binding energies are tied to one measured line, so the functionals' agreement on their size shows little, and it's their changes between members that test them. The runs have a frozen core, and on our test molecules r²SCAN's 2p shifts of Al, Si, P and S were on average 6 to 7% larger than all-electron PySCF's, by up to 0.6 eV, and some metals' were off by as large a share or more. A small shift whose initial- and final-state parts nearly cancel can be off by a larger one. A member with unlike atoms of an element gives the sort that its note names. Unless the quantity names an element, that atom can be of another element from one member to the next, as the one that binds comes first. Outside metals each face has its own zero, its vacuum level, so a change of binding energy between faces includes that of their potentials, and spectra wouldn't show it as it stands. Members can differ in their site and coverage, and their own records have the known errors."], "members": [{"member": "Mo(110), with half a layer of O in threefold hollows (2×1)", "note": "1s of C in EtI, bonded to 2 H, C and I; counted from free EtI's C bonded to 2 H, C and I; its sort is unchecked against measurements", "r²SCAN": -1.91, "RPBE": -2.02, "PBEsol": -1.85}, {"member": "Ru(0001), with a quarter layer of O in hcp hollows (2×2)", "note": "1s of C in EtI, bonded to 2 H, C and I; counted from free EtI's C bonded to 2 H, C and I; its sort is unchecked against measurements", "r²SCAN": -1.93, "RPBE": -2.03, "PBEsol": -1.86}], "agreement": {"margin": 0.1, "all methods": {"on_each_member's_sign": {"agree": 2, "disagree": 0}, "on_each_pair's_order": {"agree": 0, "disagree": 0, "too_close_to_tell": 1}}, "RPBE against r²SCAN": {"on_each_member's_sign": {"agree": 2, "disagree": 0}, "on_each_pair's_order": {"agree": 0, "disagree": 0, "too_close_to_tell": 1}, "mean_difference": -0.105, "mean_absolute_difference_as_percent_of_the_mean_size": 5.5, "mean_absolute_difference_in_changes_between_members_as_percent_of_their_mean_size": null}, "PBEsol against r²SCAN": {"on_each_member's_sign": {"agree": 2, "disagree": 0}, "on_each_pair's_order": {"agree": 0, "disagree": 0, "too_close_to_tell": 1}, "mean_difference": 0.065, "mean_absolute_difference_as_percent_of_the_mean_size": 3.4, "mean_absolute_difference_in_changes_between_members_as_percent_of_their_mean_size": null}}}, {"quantity": "shift from free EtI's C bonded to 3 H and C, in eV", "methods_and_checks": ["Plane-wave PAW DFT in VASP 6.6.1, as the difference of total energies with and without a core hole, corrected on a surface for the hole's periodic images. Each functional takes the same structure, which r²SCAN+rVV10 in our DFT code relaxed, mostly from a learned potential's proposal. Each element's binding energies are tied to one measured line, so the functionals' agreement on their size shows little, and it's their changes between members that test them. The runs have a frozen core, and on our test molecules r²SCAN's 2p shifts of Al, Si, P and S were on average 6 to 7% larger than all-electron PySCF's, by up to 0.6 eV, and some metals' were off by as large a share or more. A small shift whose initial- and final-state parts nearly cancel can be off by a larger one. A member with unlike atoms of an element gives the sort that its note names. Unless the quantity names an element, that atom can be of another element from one member to the next, as the one that binds comes first. Outside metals each face has its own zero, its vacuum level, so a change of binding energy between faces includes that of their potentials, and spectra wouldn't show it as it stands. Members can differ in their site and coverage, and their own records have the known errors."], "members": [{"member": "Mo(110), with half a layer of O in threefold hollows (2×1)", "note": "1s of C in EtI, bonded to 3 H and C; counted from free EtI's C bonded to 3 H and C; its sort is unchecked against measurements", "r²SCAN": -0.96, "RPBE": -1.07, "PBEsol": -0.98}, {"member": "Ru(0001), with a quarter layer of O in hcp hollows (2×2)", "note": "1s of C in EtI, bonded to 3 H and C; counted from free EtI's C bonded to 3 H and C; its sort is unchecked against measurements", "r²SCAN": -1.09, "RPBE": -1.19, "PBEsol": -1.1}], "agreement": {"margin": 0.1, "all methods": {"on_each_member's_sign": {"agree": 2, "disagree": 0}, "on_each_pair's_order": {"agree": 1, "disagree": 0}}, "RPBE against r²SCAN": {"on_each_member's_sign": {"agree": 2, "disagree": 0}, "on_each_pair's_order": {"agree": 1, "disagree": 0}, "mean_difference": -0.105, "mean_absolute_difference_as_percent_of_the_mean_size": 10.2, "mean_absolute_difference_in_changes_between_members_as_percent_of_their_mean_size": 7.7}, "PBEsol against r²SCAN": {"on_each_member's_sign": {"agree": 2, "disagree": 0}, "on_each_pair's_order": {"agree": 1, "disagree": 0}, "mean_difference": -0.015, "mean_absolute_difference_as_percent_of_the_mean_size": 1.5, "mean_absolute_difference_in_changes_between_members_as_percent_of_their_mean_size": 7.7}}}, {"quantity": "shift from the substrate's own line, of a surface atom that the species has changed, in eV", "methods_and_checks": ["Plane-wave PAW DFT in VASP 6.6.1, as the difference of total energies with and without a core hole, corrected on a surface for the hole's periodic images. Each functional takes the same structure, which r²SCAN+rVV10 in our DFT code relaxed, mostly from a learned potential's proposal. Each element's binding energies are tied to one measured line, so the functionals' agreement on their size shows little, and it's their changes between members that test them. The runs have a frozen core, and on our test molecules r²SCAN's 2p shifts of Al, Si, P and S were on average 6 to 7% larger than all-electron PySCF's, by up to 0.6 eV, and some metals' were off by as large a share or more. A small shift whose initial- and final-state parts nearly cancel can be off by a larger one. A member with unlike atoms of an element gives the sort that its note names. Unless the quantity names an element, that atom can be of another element from one member to the next, as the one that binds comes first. Outside metals each face has its own zero, its vacuum level, so a change of binding energy between faces includes that of their potentials, and spectra wouldn't show it as it stands. Members can differ in their site and coverage, and their own records have the known errors."], "members": [{"member": "Mo(110), with half a layer of O in threefold hollows (2×1)", "note": "3d5/2 of surface Mo bonded to O and 10 Mo, and to I of the species; its sort is unchecked against measurements", "r²SCAN": 0.2, "RPBE": 0.15, "PBEsol": 0.16}, {"member": "Ru(0001), with a quarter layer of O in hcp hollows (2×2)", "note": "3d5/2 of surface Ru bonded to 9 Ru, and to I of the species; its sort is unchecked against measurements", "r²SCAN": -0.41, "RPBE": -0.37, "PBEsol": -0.35}], "agreement": {"margin": 0.1, "all methods": {"on_each_member's_sign": {"agree": 2, "disagree": 0}, "on_each_pair's_order": {"agree": 1, "disagree": 0}}, "RPBE against r²SCAN": {"on_each_member's_sign": {"agree": 2, "disagree": 0}, "on_each_pair's_order": {"agree": 1, "disagree": 0}, "mean_difference": -0.005, "mean_absolute_difference_as_percent_of_the_mean_size": 14.8, "mean_absolute_difference_in_changes_between_members_as_percent_of_their_mean_size": 14.8}, "PBEsol against r²SCAN": {"on_each_member's_sign": {"agree": 2, "disagree": 0}, "on_each_pair's_order": {"agree": 1, "disagree": 0}, "mean_difference": 0.01, "mean_absolute_difference_as_percent_of_the_mean_size": 16.4, "mean_absolute_difference_in_changes_between_members_as_percent_of_their_mean_size": 16.4}}}]}